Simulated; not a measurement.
{"film": "Ir", "face": "Ir(111)", "precursor": "Ir(MeCp)(chd)", "co_reactants": ["CH3CH2OH"], "abbreviations": {"MeCpH": "1-methylcyclopentadiene, C6H8", "MeCp": "methylcyclopentadienyl, C6H7", "chd": "1,3-cyclohexadiene, C6H8", "C6H6": "benzene, C6H6"}, "about": "A calculated cycle of thermal atomic layer deposition (ALD), in growth on one face of the film itself, so it says nothing of nucleation on another material. Its values are calculated, and use a measurement only where they say so. The precursor and the process may never have been tried, and volatility wasn't calculated. * marks an adsorbed species, (g) a gas and (s) a solid. Formulas show which atoms are joined, and no multiple bonds.", "caveat": "In rev-vdW-DF2's tests of this slab with Cl, CO and an adatom, a finer k-mesh than the energies' moved an energy of adsorption by up to 0.02 eV (1.0%), a wider cell (where the site was the same) by 0.05 eV (2.3%), and more held layers by 0.06 eV (2.9%), where the percentages are of those energies' mean size.", "series": ["Thermal ALD on Ir(111) with CH3CH2OH, in which the metal's precursor changes", "Thermal ALD on Ir(111) from Ir(MeCp)(chd), in which the co-reactant changes", "Thermal ALD from Ir(MeCp)(chd) and CH3CH2OH, in which the film or its face changes"], "conditions": "Ir(MeCp)(chd) at 10 Pa for 2 s, then CH3CH2OH at 100 Pa for 10 s, each followed by 5 s in vacuum.", "method": {"slab": "The slab was cut from the crystal at rev-vdW-DF2's lattice (a = 3.859 Å), and is 11.1 Å thick, with its lowest 67% of atoms held.", "dft": "Plane-wave PAW DFT in our DFT code. Each adsorbed fragment and each step was calculated alone on a slab about 11 to 14 Å wide. Learned potentials proposed poses and paths, and rev-vdW-DF2 gave the structures and the adsorbates' harmonic vibrations. r²SCAN+rVV10, optB88-vdW and RPBE are single points on those. optB88-vdW is close kin to rev-vdW-DF2, so their agreement shows little. RPBE has no dispersion, and can leave a molecule unbound on those structures, which acts as a false barrier to its landing, so its kinetics means little for bulky precursors.", "network": "The steps were listed by rule: the loss of each ligand, the scissions of small fragments, chosen transfers of H and of ligands, and the ways to volatile products. A step outside that list may be faster. A metal complex or silane that any of our cycles doses is taken only in the pose in which it lands, even where a step makes it on the face. Some have a form that is lower by 0.2 to about 2 eV, so such a step can be far too slow. A larger ligand breaks down only by the one or two routes that a rough search with the learned potential PET-MAD found easiest, and takes H in one order. That choice matters: for one Ru precursor, adding other cycles' carbon fragments cut the growth 7 to 600 times, and the precursor's own deposition thousands of times.", "rates": "Harmonic transition-state theory, on the adsorbates' own modes less a saddle's lowest, with those under 50 cm⁻¹ raised to that, and ideal gases with their full entropy. There's no tunnelling, and equivalent paths count once. Diffusion and a molecule's landing in its adsorbed state are assumed to have no barrier. An atom joins or leaves a solid, with no barrier, as a bare adatom. On a flat face a lone one usually lies well above the solid, so the last ligand may leave more easily at a real step or island. A metal atom can also do so with one of the face's O, as at a kink, and in a further run with one halogen. Either can give etching, which may or may not be real. Where DFT's layers of a compound film's own elements, or of Al or Zn, gather into islands, atoms also pass straight between those and the solids, which can speed etching as well as growth, though a step's values are a lone adatom's. Other atoms first have to leave theirs.", "simulation": "Our own mean-field rate equations, with 15 sites a nm² and nothing fitted to measurements, ran from the clean face for up to 100 cycles. Residues can go on building up for thousands, so even a growth that isn't marked as still changing may later fall, or stop. By-products never return, one with a metal, Si or B but no C or H leaves no faster than its vapour pressure in that functional allows (where it isn't also a reactant, and the calculated solids and 100 Pa of O2 can make it up; RPBE's is often many powers of ten above the others', and can give false etching), and the face keeps its structure. In a cycle, residues stay on top and block the face, and a solid that their chemical potentials favour is only noted. The precursor was also run by itself, on the steps that all its cycles on this face share, and once more with its metal's carbides, nitrides, oxides and phosphides free to grow and one atomic layer of the film within reach. Any carbon of its own can also become graphite, with no barrier, in a third such run, and in no other. In those three its own O, and its N except on a nitride, are crowded as its other fragments are. No other solid has a surface of its own, so the model can miss the growth of an oxide that ends a real window. The cycles ended sooner only where they repeated exactly, or were very slow to integrate. Any others are marked as still changing if their deposit varied by over 5% plus 0.005 atoms a nm² in the last 30, unless they swing. A swing's mean can depend on the time steps. Bare foreign adatoms that are under 1e-20 a site name no solid, unless the face also holds islands of them, or bare carbon chains.", "crowding": "A fragment's binding weakens as in DFT's layers of it, or of one with the same two or more atoms other than H, and steeply beyond the densest, which a small cell can make too sharp for a large ligand. Any other, and NH3, is raised by the layer's spreading pressure times its van der Waals footprint, and if it's volatile by at most its binding. Any attraction in DFT's layers is left out, unless single atoms gather into islands. A gas with a calculated vapour pressure counts as volatile above 1e-4 Pa, a sharp switch that can itself start or stop the growth. Only this cycle's own layers lend their curves, so another cycle on this face may crowd the same fragment differently. A molecule that may lie on top of the layer takes almost no room, so one that evaporates slowly can pile up past a layer. A metal complex's saddle is raised as its reactants are, and any other by the mean of its two sides. There are no hydrogen bonds between unlike species, so NH3 and H2O are hindered too much. In 5678 of our rev-vdW-DF2 calculations of a fragment or a saddle in a layer of another, made after this rule was chosen, the mean rise was 0.52 eV, and 0.80 eV by this rule, whose mean error was 0.50 eV (77% of the rises' mean size). 40% of those layers were of O, CO, Cl or F, and 75% on pure metals. A full layer can jam, since a step's products need their whole size in it, which can give a false lack of growth. Growth can be very sensitive to those sizes: making one residue 7% smaller cut one cycle's a hundredfold, and giving fragments that differ only in H their own sizes, in place of one, moved some onsets by over 200 K, in several functionals alike. The model also assumes that H crowds only H, that bare metal atoms crowd only each other, that a co-reactant's own O, N, halogen, Si, B, Al or Zn species crowd only each other (but for O beside a halide or oxide precursor), and that all the rest crowd each other. In DFT's layers those groups do crowd each other. The assumption stands in for a real layer's defects and for reactions on top of it, so the groups' amounts can add up to more than a real face holds. One further run has a single group. Where a layer was calculated in two cells, and its lone fragment binds more strongly in the wider one than in the narrower, that gain counts as part of the crowding here, also for the fragments that take its curve, and so isn't in the printed steps."}, "checks_against_measurements": ["This model missed our pass mark against published processes (70% of each outcome right, and temperatures within 50 K, better than guessing their median and 75% in order). So did an earlier version, whose cases guided its changes. It ran at its own doses, on flat faces, and is fitted to no case, but wasn't built blind to any. Growth counted, self-limited or not, at any temperature that the paper tried, unless one foreign solid stayed favoured. The figures are rev-vdW-DF2's. Its new cases are too few for a pass. Of 6 processes that grew the metal, it grew it in 3, but all of those are just old cases with one more dose. In 6 that grew an oxide or a nitride, it grew no metal, but nothing else either. For 7 precursors, its temperatures of decomposition were a mean 219 K from the published ones (42% of the absolute temperature; +162 K with its sign), or 120 K (23%; +40 K) if their carbon can become graphite, against 85 K for guessing their median. Many of the published ones are only upper bounds, and one is disputed. On the old cases, which are no test of the changes, it grew the metal in 19 of the 24 that did (RPBE in 4, and rev-vdW-DF2 in 2 if every adsorbate crowds every other), and wrongly in 3 of the 11 that didn't. It was off by 78 K (16%; +58 K) in 18 lowest reported temperatures of growth, against 47 K for guessing, and by 267 K (50%; +255 K) in 8 of decomposition, or 126 K (24%; +37 K) with graphite, against 86 K. Temperatures outside 50 to 650 °C count as those ends, and without graphite 9 of the 15 precursors didn't decompose below 650 °C. Most of the processes that grew the metal burn the ligands of Ru, Rh or Ir, and none confirms the model's growth from a chloride, or of a silicide or an aluminide.", "Against the tabulated enthalpies of 26 whole reactions of 12 precursors (halides, carbonyls and RuO₄), for each molecule of precursor, the mean absolute error was 1.57 eV (47% of the mean size) in rev-vdW-DF2, 1.59 (47%) in r²SCAN+rVV10, 1.94 (57%) in optB88-vdW and 1.76 (52%) in RPBE. Every one was too far uphill in every method, so the methods' spread doesn't show this error. VASP repeated three of them in all but RPBE, and was a further 0.05 to 0.36 eV uphill (2% to 13% of the error). In rev-vdW-DF2, 93 differences between them of over 0.3 eV (5.1 on average) were 15% off, and 95% had the right sign. So rev-vdW-DF2 missed our pass mark (0.5 eV and 15%). For 3 that burn two precursors' ligands, the mean absolute error was 5.53 eV (8.9% of the mean size) in rev-vdW-DF2, 4.46 (7.1%) in r²SCAN+rVV10, 5.67 (9.1%) in optB88-vdW and 4.88 (7.8%) in RPBE. So rev-vdW-DF2 missed our pass mark (the same).", "Against 15 barriers of small molecules on Ru, Rh, Ir and NiAl, derived from measurements (three are those of functionals that match molecular beams, one of them RPBE), the mean absolute error was 0.41 eV (46% of the mean size) in rev-vdW-DF2, 0.50 (55%) in r²SCAN+rVV10, 0.35 (39%) in optB88-vdW and 0.16 (18%) in RPBE. On average rev-vdW-DF2 put the 7 from the gas 0.56 eV (77%) too low, the 5 splittings on the surface 0.29 eV (31%) too low and the 3 recombinations 0.28 eV (22%) too high. In rev-vdW-DF2, 29 differences between them of over 0.2 eV (0.87 on average) were 58% off, and 86% had the right sign. So rev-vdW-DF2 missed our pass mark (0.2 eV and 25%, with differences under 50% off and 85% right in sign). RPBE met it. Trends between faces are barely tested. No measured case had a halogen, a precursor or a large ligand, or was on Mo or a silicide.", "Against 9 binding energies of H, O and small molecules on Ru, Rh and Ir, derived from measurements, the mean absolute error was 0.33 eV (29% of the mean size) in rev-vdW-DF2, 0.49 (43%) in r²SCAN+rVV10, 0.33 (29%) in optB88-vdW and 0.29 (25%) in RPBE. In rev-vdW-DF2, all of them were too strong. RPBE's error is mostly that of NH₃ and two alkanes, which it binds too weakly or not at all. In rev-vdW-DF2, 7 differences between them of over 0.2 eV (0.61 on average) were 25% off, and 100% had the right sign. So rev-vdW-DF2 missed our pass mark (0.2 eV and 25%, with differences under 50% off and 85% right in sign). Trends between faces are barely tested. No measured case had a halogen, a precursor or a large ligand, or was on Mo or a compound."], "this_network": {"fragments": 91, "steps": {"with a saddle": 119, "with an estimated top": 4}, "layers": 12}, "how_steps_are_given": "Each functional's list is the reaction energy and the barrier (electronic, in eV), and log10 of the rate constant per second at 200, 300 and 400 °C. All are for the bare face, and count from reactants that lie apart, so crowding changes them. A rate is the constant times each reactant's coverage, and a landing's is for one site at its dose's pressure. The bonds and the prefactor are rev-vdW-DF2's, and the prefactor goes with the electronic barrier at 300 °C. The lists of fastest steps rank only scissions, chosen transfers and desorption, and not additions or most other reverse steps, which may be faster.", "cycle": {"simulation": "rev-vdW-DF2's at 400 °C", "outcome": "no growth of Ir, with solid C favoured", "route": "A closed route for one unit of film, which doesn't run at any useful rate. It's pieced together from the commonest steps in any of that simulation's cycles, with a preference for taking up a co-reactant and for ordinary by-products.", "net": {"reaction": "Ir(MeCp)(chd)(g) + 9/2 CH3CH2OH(g) → Ir(s) + 9/2 CH3CHO(g) + 6 C2H4(g)", "electronic energy, and free energy at 200, 300 and 400 °C with each gas at 1 bar, in eV": {"rev-vdW-DF2": [4.52, -0.42, -1.3, -2.18], "r²SCAN+rVV10": [5.13, 0.19, -0.7, -1.57], "optB88-vdW": [4.09, -0.85, -1.74, -2.61], "RPBE": [3.01, -1.93, -2.81, -3.69]}, "agreement": "The functionals agree on the sign at 300 °C, where they differ by up to 2.11 eV, or 129% of its mean size.", "by_other_methods": {"about": "Enthalpy at 298 K, partly from measurement. The gases and the solid's free atoms are in each method, in Gaussians, with rev-vdW-DF2's vibrations. The atoms condense by their elements' measured enthalpies of sublimation (CRC Handbook, 2000), and a compound forms from its elements in rev-vdW-DF2. It has no spin–orbit coupling, whose lowering of a heavy atom would put deposition further downhill. No rate or simulation uses it. Against the tabulated enthalpies of 12 reductions of gaseous halides and oxides by H₂, the mean absolute error was 0.46 eV (20% of the mean size) in ωB97M-V, 0.55 (23%) in ωB97M(2) and 0.35 (15%) in CCSD(T). So ωB97M-V missed our pass mark (0.5 eV and 15%). On the 26 reactions by which the slabs' methods were checked, the mean absolute error was 0.72 eV (21% of the mean size) in ωB97M-V, 0.85 (25%) in ωB97M(2) and 0.32 (9.4%) in CCSD(T). On the 3 that burn ligands, the mean absolute error was 1.68 eV (2.7% of the mean size) in ωB97M-V, 1.68 (2.7%) in ωB97M(2) and 0.32 (2.1%) in CCSD(T) (on the 1 that gave a value). No scored case had Rh or Ir.", "enthalpy_at_25_°C_eV": {"CCSD(T)": 4.42, "ωB97M-V": 4.28, "ωB97M(2)": 5.19}}}, "doses": [{"dose": "Ir(MeCp)(chd)", "sum": "Ir(MeCp)(chd)(g) → Ir(s) + 2 CCHCHCHC* + 2 CH* + 7 H*", "steps": [{"step": "Ir(MeCp)(chd)(g) → Ir(MeCp)(chd)*", "rev-vdW-DF2": [-1.18, 0.0, 3.6, 3.6, 3.6], "r²SCAN+rVV10": [-1.57, 0.0, 3.6, 3.6, 3.6], "optB88-vdW": [-1.26, 0.0, 3.6, 3.6, 3.6], "RPBE": [0.53, 0.53, -7.6, -6.5, -5.7]}, {"step": "Ir(MeCp)(chd)* → Ir(cyclo[CH2CHCHCHCHCH])(MeCp)* + H*", "rev-vdW-DF2": [-2.83, 0.49, 8.9, 9.8, 10.4], "r²SCAN+rVV10": [-3.16, 0.63, 7.4, 8.5, 9.3], "optB88-vdW": [-2.6, 0.49, 9.0, 9.8, 10.4], "RPBE": [-1.2, 0.03, 13.0, 13.1, 13.1], "bonds_at_the_saddle": "C–H 1.60 Å", "log10_prefactor": 14.1}, {"step": "Ir(cyclo[CH2CHCHCHCHCH])(MeCp)* → Ir(MeCp)* + cyclo[CH2CHCHCHCHCH]*", "rev-vdW-DF2": [-0.78, 0.68, 6.1, 7.5, 8.5], "r²SCAN+rVV10": [-0.84, 0.73, 5.6, 7.1, 8.2], "optB88-vdW": [-0.82, 0.63, 6.7, 8.0, 8.9], "RPBE": [-1.55, 0.23, 10.9, 11.5, 11.9], "bonds_at_the_saddle": "Ir–C 2.55 Å", "log10_prefactor": 13.5}, {"step": "Ir(MeCp)* → Ir(cyclo[C(CH2)CHCHCHCH])* + H*", "rev-vdW-DF2": [0.12, 0.96, 3.4, 4.9, 6.0], "r²SCAN+rVV10": [0.01, 1.03, 2.7, 4.4, 5.5], "optB88-vdW": [0.18, 0.98, 3.2, 4.8, 5.9], "RPBE": [0.49, 1.1, 1.9, 3.7, 5.0], "bonds_at_the_saddle": "C–H 1.94 Å", "log10_prefactor": 13.4}, {"step": "Ir(cyclo[C(CH2)CHCHCHCH])* → Ir* + cyclo[C(CH2)CHCHCHCH]*", "rev-vdW-DF2": [0.07, 1.01, 1.9, 3.5, 4.7], "r²SCAN+rVV10": [0.05, 1.06, 1.4, 3.1, 4.4], "optB88-vdW": [0.14, 1.14, 0.5, 2.4, 3.8], "RPBE": [0.63, 1.66, -5.0, -2.1, -0.1], "bonds_at_the_saddle": "Ir–C 2.20 Å", "log10_prefactor": 12.5}, {"step": "cyclo[CH2CHCHCHCHCH]* → C6H6* + H*", "rev-vdW-DF2": [-0.47, 0.44, 9.3, 9.9, 10.4], "r²SCAN+rVV10": [-0.54, 0.41, 9.6, 10.2, 10.6], "optB88-vdW": [-0.41, 0.54, 8.2, 9.0, 9.6], "RPBE": [-0.35, 0.55, 8.1, 9.0, 9.6], "bonds_at_the_saddle": "C–H 1.50 Å", "log10_prefactor": 13.8}, {"step": "cyclo[C(CH2)CHCHCHCH]* → cyclo[C(CH)CHCHCHCH]* + H*", "rev-vdW-DF2": [0.59, 1.1, 2.6, 4.4, 5.7], "r²SCAN+rVV10": [0.54, 1.11, 2.6, 4.4, 5.7], "optB88-vdW": [0.68, 1.21, 1.4, 3.4, 4.9], "RPBE": [0.67, 1.19, 1.7, 3.7, 5.1], "bonds_at_the_saddle": "C–H 1.51 Å", "log10_prefactor": 14.1}, {"step": "C6H6* → cyclo[CCHCHCHCHCH]* + H*", "rev-vdW-DF2": [0.56, 1.2, 2.2, 4.2, 5.7], "r²SCAN+rVV10": [0.47, 1.16, 2.6, 4.5, 5.9], "optB88-vdW": [0.62, 1.29, 1.2, 3.4, 4.9], "RPBE": [0.6, 1.26, 1.6, 3.7, 5.2], "bonds_at_the_saddle": "C–H 1.58 Å", "log10_prefactor": 14.7}, {"step": "cyclo[C(CH)CHCHCHCH]* → cyclo[C(C)CHCHCHCH]* + H*", "rev-vdW-DF2": [0.02, 0.63, 7.7, 8.7, 9.4], "r²SCAN+rVV10": [-0.04, 0.61, 8.0, 8.9, 9.6], "optB88-vdW": [0.08, 0.71, 6.9, 8.0, 8.8], "RPBE": [0.07, 0.69, 7.1, 8.2, 9.0], "bonds_at_the_saddle": "C–H 1.49 Å", "log10_prefactor": 14.3}, {"step": "cyclo[CCHCHCHCHCH]* → cyclo[CCCHCHCHCH]* + H*", "rev-vdW-DF2": [0.26, 1.01, 3.8, 5.6, 6.9], "r²SCAN+rVV10": [0.37, 1.17, 2.1, 4.2, 5.7], "optB88-vdW": [0.09, 0.84, 5.6, 7.1, 8.1], "RPBE": [-0.25, 0.51, 9.1, 10.0, 10.7], "bonds_at_the_saddle": "C–H 1.23 Å", "log10_prefactor": 14.5}, {"step": "cyclo[CCCHCHCHCH]* → CCHCHCHCHC*", "rev-vdW-DF2": [-0.6, 1.0, 3.3, 5.1, 6.3], "r²SCAN+rVV10": [-0.85, 1.04, 2.9, 4.7, 6.0], "optB88-vdW": [-0.36, 1.08, 2.5, 4.4, 5.7], "RPBE": [-0.09, 1.03, 3.0, 4.8, 6.1], "bonds_at_the_saddle": "C–C 1.85 Å", "log10_prefactor": 13.9}, {"step": "cyclo[C(C)CHCHCHCH]* → cyclo[C(C)CCHCHCH]* + H*", "rev-vdW-DF2": [0.34, 0.98, 4.6, 6.3, 7.4], "r²SCAN+rVV10": [0.34, 1.02, 4.2, 5.9, 7.1], "optB88-vdW": [0.28, 0.96, 4.9, 6.5, 7.6], "RPBE": [0.17, 0.84, 6.1, 7.5, 8.5], "bonds_at_the_saddle": "C–H 1.47 Å", "log10_prefactor": 14.9}, {"step": "cyclo[C(C)CCHCHCH]* → CCHCHCHCC*", "rev-vdW-DF2": [-0.29, 0.95, 4.1, 5.8, 7.0], "r²SCAN+rVV10": [-0.3, 1.03, 3.2, 5.1, 6.4], "optB88-vdW": [-0.37, 0.93, 4.3, 6.0, 7.2], "RPBE": [-0.51, 0.8, 5.7, 7.1, 8.2], "bonds_at_the_saddle": "C–C 1.96 Å", "log10_prefactor": 14.2}, {"step": "CCHCHCHCHC* → CCHCHCHCC* + H*", "rev-vdW-DF2": [0.47, 1.58, -1.3, 1.4, 3.4], "r²SCAN+rVV10": [0.55, 1.74, -3.0, 0.0, 2.2], "optB88-vdW": [0.34, 1.5, -0.5, 2.1, 4.0], "RPBE": [0.12, 1.29, 1.7, 4.0, 5.5], "bonds_at_the_saddle": "C–H 1.41 Å", "log10_prefactor": 15.3}, {"step": "CCHCHCHCC* → CCHCHCHC* + C*", "times": "2", "rev-vdW-DF2": [-0.56, 0.9, 4.0, 5.6, 6.7], "r²SCAN+rVV10": [-0.75, 0.92, 3.8, 5.4, 6.6], "optB88-vdW": [-0.4, 1.0, 3.0, 4.8, 6.0], "RPBE": [-0.23, 1.04, 2.5, 4.4, 5.7], "bonds_at_the_saddle": "C–C 1.92 Å", "log10_prefactor": 13.5}, {"step": "C* + H* → CH*", "times": "2", "rev-vdW-DF2": [-0.47, 0.63, 6.5, 7.6, 8.4], "r²SCAN+rVV10": [-0.37, 0.68, 6.0, 7.2, 8.1], "optB88-vdW": [-0.5, 0.66, 6.2, 7.3, 8.2], "RPBE": [-0.54, 0.62, 6.6, 7.7, 8.5], "bonds_at_the_saddle": "C–H 1.53 Å", "log10_prefactor": 13.2}, {"step": "Ir* → Ir(s)", "reaction_energy_eV": {"rev-vdW-DF2": -1.83, "r²SCAN+rVV10": -1.93, "optB88-vdW": -1.73, "RPBE": -1.72}}]}, {"dose": "CH3CH2OH", "sum": "2 CCHCHCHC* + 9/2 CH3CH2OH(g) + 2 CH* + 7 H* → 9/2 CH3CHO(g) + 6 C2H4(g)", "steps": [{"step": "CCHCHCHC* → CHCHCHC* + C*", "times": "2", "rev-vdW-DF2": [0.59, 1.66, -4.9, -1.9, 0.2], "r²SCAN+rVV10": [0.45, 1.64, -4.8, -1.8, 0.3], "optB88-vdW": [0.71, 1.67, -5.1, -2.1, 0.1], "RPBE": [0.73, 1.72, -5.6, -2.5, -0.3], "bonds_at_the_saddle": "C–C 2.58 Å", "log10_prefactor": 12.6}, {"step": "CH3CH2OH(g) → CH3CH2OH*", "times": "9/2", "rev-vdW-DF2": [-0.79, 0.0, 5.1, 5.0, 5.0], "r²SCAN+rVV10": [-1.0, 0.0, 5.1, 5.0, 5.0], "optB88-vdW": [-0.83, 0.0, 5.1, 5.0, 5.0], "RPBE": [0.04, 0.04, 0.5, 0.8, 1.0]}, {"step": "CHCHCHC* → CCHCHC* + H*", "times": "2", "rev-vdW-DF2": [-0.28, 0.32, 11.0, 11.4, 11.7], "r²SCAN+rVV10": [-0.36, 0.27, 11.6, 11.9, 12.1], "optB88-vdW": [-0.21, 0.43, 9.9, 10.5, 11.0], "RPBE": [-0.22, 0.39, 10.3, 10.8, 11.2], "bonds_at_the_saddle": "C–H 1.46 Å", "log10_prefactor": 14.3}, {"step": "CH3CH2OH* → CH3CHOH* + H*", "times": "9/2", "rev-vdW-DF2": [-0.24, 0.66, 7.6, 8.6, 9.4], "r²SCAN+rVV10": [-0.35, 0.7, 7.2, 8.3, 9.1], "optB88-vdW": [-0.18, 0.75, 6.7, 7.9, 8.7], "RPBE": [0.0, 0.69, 7.4, 8.5, 9.2], "bonds_at_the_saddle": "C–H 1.60 Å", "log10_prefactor": 14.5}, {"step": "CCHCHC* → CHCHC* + C*", "times": "2", "rev-vdW-DF2": [0.53, 1.65, -3.9, -0.9, 1.2], "r²SCAN+rVV10": [0.42, 1.69, -4.3, -1.3, 0.9], "optB88-vdW": [0.54, 1.65, -4.0, -0.9, 1.2], "RPBE": [0.57, 1.69, -4.3, -1.2, 0.9], "bonds_at_the_saddle": "C–C 2.13 Å", "log10_prefactor": 13.6}, {"step": "CH3CHOH* → CH3CHO* + H*", "times": "9/2", "rev-vdW-DF2": [-0.01, 0.68, 7.4, 8.4, 9.1], "r²SCAN+rVV10": [-0.05, 0.77, 6.4, 7.5, 8.3], "optB88-vdW": [0.0, 0.71, 7.1, 8.1, 8.8], "RPBE": [0.1, 0.75, 6.7, 7.8, 8.6], "bonds_at_the_saddle": "O–H 1.43 Å", "log10_prefactor": 14.3}, {"step": "CH3CHO* → CH3CHO(g)", "times": "9/2", "rev-vdW-DF2": [0.92, 0.92, 9.1, 10.7, 11.7], "r²SCAN+rVV10": [1.19, 1.19, 6.3, 8.3, 9.7], "optB88-vdW": [0.9, 0.9, 9.3, 10.8, 11.9], "RPBE": [-0.11, 0.0, 13.0, 13.1, 13.1], "log10_prefactor": 18.8}, {"step": "CHCHC* → CHC* + CH*", "times": "2", "rev-vdW-DF2": [0.0, 1.27, 0.6, 2.9, 4.5], "r²SCAN+rVV10": [-0.08, 1.32, 0.2, 2.5, 4.1], "optB88-vdW": [0.05, 1.3, 0.4, 2.7, 4.3], "RPBE": [0.01, 1.29, 0.5, 2.8, 4.4], "bonds_at_the_saddle": "C–C 2.00 Å", "log10_prefactor": 14.1}, {"step": "CHC* → CH* + C*", "times": "2", "rev-vdW-DF2": [-0.72, 0.72, 5.1, 6.4, 7.3], "r²SCAN+rVV10": [-0.79, 0.73, 5.1, 6.4, 7.3], "optB88-vdW": [-0.68, 0.74, 5.0, 6.3, 7.2], "RPBE": [-0.65, 0.76, 4.8, 6.1, 7.1], "bonds_at_the_saddle": "C–C 2.29 Å", "log10_prefactor": 12.8}, {"step": "C* + H* → CH*", "times": "6", "values": "as above"}, {"step": "2 CH* → C2H2*", "times": "6", "rev-vdW-DF2": [0.63, 1.26, -0.6, 1.8, 3.5], "r²SCAN+rVV10": [0.71, 1.31, -1.2, 1.3, 3.0], "optB88-vdW": [0.56, 1.23, -0.3, 2.0, 3.6], "RPBE": [0.58, 1.23, -0.3, 2.0, 3.6], "bonds_at_the_saddle": "C–C 2.33 Å", "log10_prefactor": 12.9}, {"step": "C2H2* + H* → CH2CH*", "times": "6", "rev-vdW-DF2": [0.35, 0.67, 5.7, 6.9, 7.8], "r²SCAN+rVV10": [0.48, 0.69, 5.4, 6.7, 7.6], "optB88-vdW": [0.29, 0.71, 5.3, 6.6, 7.5], "RPBE": [0.29, 0.67, 5.7, 6.9, 7.8], "bonds_at_the_saddle": "C–H 1.37 Å", "log10_prefactor": 12.8}, {"step": "CH2CH* + H* → C2H4*", "times": "6", "rev-vdW-DF2": [0.17, 0.45, 8.0, 8.8, 9.4], "r²SCAN+rVV10": [0.25, 0.45, 8.0, 8.8, 9.4], "optB88-vdW": [0.08, 0.48, 7.6, 8.5, 9.2], "RPBE": [0.06, 0.45, 8.0, 8.8, 9.4], "bonds_at_the_saddle": "C–H 1.48 Å", "log10_prefactor": 12.7}, {"step": "C2H4* → C2H4(g)", "times": "6", "rev-vdW-DF2": [1.39, 1.39, 2.7, 5.1, 6.8], "r²SCAN+rVV10": [1.6, 1.6, 0.4, 3.2, 5.2], "optB88-vdW": [1.35, 1.35, 3.1, 5.5, 7.1], "RPBE": [0.61, 0.61, 11.0, 12.0, 12.7], "log10_prefactor": 17.3}]}]}, "competing_reactions": {"fastest_steps_of_each_reactant_and_ligand": {"Ir(MeCp)(chd)*": [{"step": "Ir(MeCp)(chd)* → Ir(chd)* + (MeCp)*", "note": "Its top isn't a converged saddle, but is held where a learned potential's was.", "rev-vdW-DF2": [-2.94, 0.32, 9.7, 10.1, 10.4], "r²SCAN+rVV10": [-3.18, 0.25, 10.5, 10.8, 11.0], "optB88-vdW": [-2.81, 0.43, 8.5, 9.1, 9.6], "RPBE": [-2.25, 1.01, 2.3, 4.0, 5.2], "log10_prefactor": 12.9}, {"step": "Ir(MeCp)(chd)* → Ir(cyclo[CH2CHCHCHCHCH])(MeCp)* + H*", "values": "as above"}, {"step": "Ir(MeCp)(chd)* → Ir(cyclo[C(CH2)CHCHCHCH])(chd)* + H*", "rev-vdW-DF2": [-2.82, 0.6, 7.7, 8.8, 9.5], "r²SCAN+rVV10": [-3.1, 0.62, 7.5, 8.6, 9.3], "optB88-vdW": [-2.63, 0.71, 6.6, 7.8, 8.7], "RPBE": [-1.71, 0.58, 8.0, 9.0, 9.7], "bonds_at_the_saddle": "C–H 1.44 Å", "log10_prefactor": 14.1}, {"step": "Ir(MeCp)(chd)* → Ir(MeCp)(chd)(g)", "rev-vdW-DF2": [1.18, 1.18, 5.9, 8.1, 9.6], "r²SCAN+rVV10": [1.57, 1.57, 1.8, 4.6, 6.6], "optB88-vdW": [1.26, 1.26, 5.0, 7.3, 8.9], "RPBE": [-0.53, 0.0, 13.0, 13.1, 13.1], "log10_prefactor": 18.5}], "CH3CH2OH*": [{"step": "CH3CH2OH* → CH3CH2OH(g)", "rev-vdW-DF2": [0.79, 0.79, 8.8, 10.1, 11.0], "r²SCAN+rVV10": [1.0, 1.0, 6.5, 8.3, 9.4], "optB88-vdW": [0.83, 0.83, 8.4, 9.8, 10.7], "RPBE": [-0.04, 0.0, 13.0, 13.1, 13.1], "log10_prefactor": 17.0}, {"step": "CH3CH2OH* → CH3CHOH* + H*", "values": "as above"}, {"step": "CH3CH2OH* → CH3CH2O* + H*", "rev-vdW-DF2": [0.1, 0.71, 7.0, 7.9, 8.6], "r²SCAN+rVV10": [0.02, 0.77, 6.2, 7.3, 8.1], "optB88-vdW": [0.11, 0.75, 6.5, 7.6, 8.3], "RPBE": [0.3, 0.74, 6.6, 7.6, 8.4], "bonds_at_the_saddle": "O–H 1.45 Å", "log10_prefactor": 14.1}], "(MeCp)*": [{"step": "(MeCp)* → cyclo[C(CH2)CHCHCHCH]* + H*", "rev-vdW-DF2": [-0.49, 0.51, 9.1, 9.9, 10.4], "r²SCAN+rVV10": [-0.62, 0.43, 9.9, 10.5, 11.0], "optB88-vdW": [-0.43, 0.61, 8.0, 9.0, 9.6], "RPBE": [-0.32, 0.66, 7.5, 8.5, 9.3], "bonds_at_the_saddle": "C–H 1.38 Å", "log10_prefactor": 14.3}], "chd*": [{"step": "chd* → cyclo[CH2CHCHCHCHCH]* + H*", "rev-vdW-DF2": [-0.48, 0.44, 9.2, 9.8, 10.3], "r²SCAN+rVV10": [-0.6, 0.4, 9.6, 10.2, 10.6], "optB88-vdW": [-0.42, 0.53, 8.2, 9.0, 9.6], "RPBE": [-0.35, 0.56, 7.9, 8.8, 9.4], "bonds_at_the_saddle": "C–H 1.48 Å", "log10_prefactor": 13.7}, {"step": "chd* → chd(g)", "rev-vdW-DF2": [2.53, 2.53, -7.9, -3.2, 0.0], "r²SCAN+rVV10": [2.96, 2.96, -12.5, -7.0, -3.3], "optB88-vdW": [2.38, 2.38, -6.3, -1.9, 1.1], "RPBE": [0.81, 0.81, 10.5, 11.9, 12.9], "log10_prefactor": 19.0}]}, "the_precursor_alone": {"about": "One dose and purge of the precursor on the clean face at 400 °C, in rev-vdW-DF2's simulation.", "gases_given_off_less_taken_up_per_nm2": {"H2(g)": 6.2, "Ir(MeCp)(chd)(g)": -1.7, "C6H6(g)": 0.55}, "left_on_each_nm2": {"CCHCHCHC*": 2.6, "CCHCHC*": 0.82, "C*": 0.56}, "one_of_its_routes": "Ir(MeCp)(chd)(g) → Ir(s) + C6H6(g) + CCHCHCHC* + 3 H2(g) + C*", "steps": [{"step": "Ir(MeCp)(chd)(g) → Ir(MeCp)(chd)*", "values": "as above"}, {"step": "Ir(MeCp)(chd)* → Ir(chd)* + (MeCp)*", "values": "as above"}, {"step": "Ir(chd)* → Ir(cyclo[CH2CHCHCHCHCH])* + H*", "rev-vdW-DF2": [-0.08, 0.57, 8.1, 8.8, 9.4], "r²SCAN+rVV10": [-0.14, 0.59, 7.8, 8.7, 9.2], "optB88-vdW": [-0.04, 0.58, 8.0, 8.8, 9.3], "RPBE": [0.04, 0.87, 4.9, 6.2, 7.2], "bonds_at_the_saddle": "C–H 1.53 Å", "log10_prefactor": 13.9}, {"step": "Ir(cyclo[CH2CHCHCHCHCH])* → Ir* + cyclo[CH2CHCHCHCHCH]*", "rev-vdW-DF2": [0.1, 0.68, 4.5, 5.6, 6.4], "r²SCAN+rVV10": [0.0, 0.62, 5.2, 6.2, 6.9], "optB88-vdW": [0.19, 0.78, 3.5, 4.8, 5.7], "RPBE": [0.91, 1.55, -4.7, -2.0, -0.1], "bonds_at_the_saddle": "Ir–C 2.31 Å", "log10_prefactor": 11.6}, {"step": "cyclo[CH2CHCHCHCHCH]* → C6H6* + H*", "values": "as above"}, {"step": "(MeCp)* → cyclo[C(CH2)CHCHCHCH]* + H*", "values": "as above"}, {"step": "cyclo[C(CH2)CHCHCHCH]* → cyclo[C(CH)CHCHCHCH]* + H*", "values": "as above"}, {"step": "C6H6* → C6H6(g)", "rev-vdW-DF2": [2.29, 2.29, -6.0, -1.8, 1.1], "r²SCAN+rVV10": [2.73, 2.73, -10.8, -5.8, -2.3], "optB88-vdW": [2.04, 2.04, -3.4, 0.3, 2.9], "RPBE": [0.5, 0.5, 13.0, 13.1, 13.1], "log10_prefactor": 18.3}, {"step": "cyclo[C(CH)CHCHCHCH]* → cyclo[C(C)CHCHCHCH]* + H*", "values": "as above"}, {"step": "cyclo[C(C)CHCHCHCH]* → cyclo[C(C)CCHCHCH]* + H*", "values": "as above"}, {"step": "cyclo[C(C)CCHCHCH]* → CCHCHCHCC*", "values": "as above"}, {"step": "CCHCHCHCC* → CCHCHCHC* + C*", "values": "as above"}, {"step": "2 H* → H2*", "times": "3", "rev-vdW-DF2": [0.96, 1.01, 4.0, 6.0, 7.3], "r²SCAN+rVV10": [1.18, 1.19, 2.2, 4.4, 6.0], "optB88-vdW": [0.88, 0.95, 4.7, 6.5, 7.8], "RPBE": [0.77, 0.93, 4.9, 6.7, 7.9], "bonds_at_the_saddle": "H–H 0.76 Å", "log10_prefactor": 14.9}, {"step": "H2* → H2(g)", "times": "3", "rev-vdW-DF2": [0.05, 0.05, 11.1, 11.0, 11.0], "r²SCAN+rVV10": [0.06, 0.06, 11.0, 10.9, 10.9], "optB88-vdW": [0.06, 0.06, 11.0, 10.9, 10.9], "RPBE": [-0.02, 0.0, 11.8, 11.6, 11.5], "log10_prefactor": 11.4}, {"step": "Ir* → Ir(s)", "values": "as above"}]}, "by_thermodynamics": {"about": "Each reactant's most favourable overall reaction by itself or with the film, whatever its rate, among the calculated solids and this network's gases, by rev-vdW-DF2's free energy at 300 °C.", "Ir(MeCp)(chd)": {"reaction": "Ir(MeCp)(chd)(g) → Ir(s) + 33/4 C(s) + 15/4 CH4(g)", "electronic energy, and free energy at 200, 300 and 400 °C with each gas at 1 bar, in eV": {"rev-vdW-DF2": [-5.45, -7.22, -7.55, -7.87], "r²SCAN+rVV10": [-5.63, -7.41, -7.73, -8.05], "optB88-vdW": [-5.64, -7.41, -7.74, -8.06], "RPBE": [-4.45, -6.23, -6.56, -6.87]}, "agreement": "The functionals agree on the sign at 300 °C, where they differ by up to 1.18 eV, or 16% of its mean size."}, "CH3CH2OH": {"reaction": "CH3CH2OH(g) → 1/2 CO2(g) + 3/2 CH4(g)", "electronic energy, and free energy at 200, 300 and 400 °C with each gas at 1 bar, in eV": {"rev-vdW-DF2": [-0.68, -1.36, -1.48, -1.6], "r²SCAN+rVV10": [-0.68, -1.36, -1.48, -1.6], "optB88-vdW": [-0.71, -1.4, -1.52, -1.63], "RPBE": [-0.92, -1.61, -1.72, -1.84]}, "agreement": "The functionals agree on the sign at 300 °C, where they differ by up to 0.24 eV, or 15% of its mean size."}}, "decomposition_in_the_gas": {"method": "Single points in Gaussian bases in our DFT code, on PBE0-D3(BJ) structures, for the single steps that a search with the learned potential OrbMol-v2 found likeliest. Saddles have transition-state theory's rates, and bonds that break without one a ceiling, from rejoining at every collision. The rates are for 10 Pa of the vapour in 100 Pa of N2, and are forward ones alone, so less is lost where the products rejoin. Surfaces, chains and routes of several steps aren't counted, and can be far faster. Against 5 measured rates of silanes' and aluminium alkyls' eliminations at high pressure, the rates were off by a mean factor of 18.1 in ωB97M-V, 19.8 in PBE0-D3(BJ) and 86.0 in r²SCAN-D4. As free-energy barriers, in ωB97M-V, 8 differences between them of over 0.2 eV (0.68 on average) were 29% off, and 100% had the right sign. So ωB97M-V missed our pass mark (tenfold, with differences under 50% off and 85% right in sign). No transition metal's rate was checked, nor the slowing at low pressure. These rates aren't in the simulation.", "Ir(MeCp)(chd)": {"fastest_at_400_°C": "Ir(MeCp)(chd) → IrH(chd) + cyclo[C(CH2)CHCHCHCH]", "doubts": ["A cyclic diene can pass its hydrogens to the metal and on to another ligand, or lose them as H2, in several steps, which the total lacks."], "log10 of a ceiling on the calculated channels' forward rate per second at 200, 300 and 400 °C": {"ωB97M-V": [-22.2, -14.9, -9.7], "PBE0-D3(BJ)": [-22.1, -14.8, -9.7], "r²SCAN-D4": [-19.7, -12.8, -7.9], "ωB97M(2)": [-24.3, -16.7, -11.3], "CCSD(T)": [-21.0, -13.8, -8.8]}}, "CH3CH2OH": {"fastest_at_400_°C": "CH3CH2OH → C2H4 + H2O", "log10 of the calculated channels' forward rate per second at 200, 300 and 400 °C": {"ωB97M-V": [-16.4, -11.2, -7.5], "PBE0-D3(BJ)": [-16.1, -10.9, -7.2], "r²SCAN-D4": [-14.7, -9.7, -6.2], "ωB97M(2)": [-16.9, -11.6, -7.8], "CCSD(T)": [-17.1, -11.8, -7.9]}}}}, "simulated_growth": {"about": "Simulated every 25 °C. Growth is the metal's atoms a nm² in the last cycle, and counts from 0.15. It's unlimited, as in chemical vapour deposition, if it's over 30 or if a dose of the precursor by itself still deposits over a quarter as much after 200 to 1,900 s of it, on the shared steps, which lack any traps or routes that this cycle's add. That deposit may then still be changing, by tenfold or more. What one reactant deposits otherwise is named at about that share, and etching is a net loss of the metal. Such rates assume an endless supply of gas. Self-limited growth needn't be saturated, since the cycle may clear the residues that stop a reactant by itself. A window is where growth is self-limited, the metal's share of the deposit is within 9 at.% of the film's, the precursor doesn't go on depositing with its residues, and no foreign solid is named. One is named only if it's favoured at the end of every dose (in unlimited growth, of the precursor's), among the elements and the incomplete set of compounds, nearly all binary, that were calculated. The face also has to hold over one atom a nm² of each of its foreign elements, even if only in whole ligands, so a solid may be favoured within a window too. Of several, the one that gains most for each of its atoms is named, though another may be more stable. All four functionals put every checked deposition from a halide, a carbonyl or RuO4 too far uphill, by about half of its enthalpy's mean size, so a lack of growth, or etching, may be false even where they agree.", "doubt": "The precursor's carbon has no sink in the model's main runs, so any that stays shuts the face, and limits the growth by assumption. A lack of deposition by the precursor alone, or a window's upper end, is therefore no sign that it's stable. In the other limit, if its carbon can also become graphite with no barrier, which may be too easy, the precursor alone first goes on depositing at 425 °C in rev-vdW-DF2. Only bare C atoms and chains become graphite, so any other fragments can jam the face, and delay that by over 100 K.", "rev-vdW-DF2": {"outcomes": {"50 to 650 °C": "no growth of Ir, with solid C favoured"}, "°C": [100, 150, 200, 250, 300, 350, 400], "Ir in a cycle": [0, 0, 0, 0, 0, 0, 0], "Ir from the precursor alone, with no sink for its carbon": [0, 0, 0, 0, 0, 0, 0], "Ir from the precursor alone, if its residues can form solids, and its carbon graphite, with no barrier": [0, 0, 0, 0, 0, 0, 0], "C left in broken ligands by its first dose": [15, 14, 15, 15, 17, 18, 17], "at_400_°C_where_the_cycles_give_no_growth": {"left_on_each_nm2": {"CCHCHCHC*": 2.5, "CCHCHC*": 1.5}, "most_limiting_step": "Ir(MeCp)(chd)* → Ir(cyclo[C(CH2)CHCHCHCH])(chd)* + H*, in the dose and purge of Ir(MeCp)(chd). Its barrier on the bare face is 0.60 eV. Made ten times faster both ways, it raises the growth a few cycles later from 0.00014 to 0.0014, the most of 31 tried that pile up no residue. Over the last 20 of 200 more cycles the mean growth is 0.0014 with that haste, and 0.00014 without."}}, "r²SCAN+rVV10": {"outcomes": {"50 to 650 °C": "no growth of Ir, with solid C favoured"}, "°C": [100, 150, 200, 250, 300, 350, 400], "Ir in a cycle": [0, 0, 0, 0, 0, 0, 0], "Ir from the precursor alone, with no sink for its carbon": [0, 0, 0, 0, 0, 0, 0], "Ir from the precursor alone, if its residues can form solids, and its carbon graphite, with no barrier": [0, 0, 0, 0, 0, 0, 0], "C left in broken ligands by its first dose": [15, 16, 16, 16, 18, 19, 19], "at_400_°C_where_the_cycles_give_no_growth": {"left_on_each_nm2": {"CCHCHCHC*": 3.2, "CCHCHC*": 0.85}, "most_limiting_step": "Ir(MeCp)(chd)* → Ir(cyclo[C(CH2)CHCHCHCH])(chd)* + H*, in the dose and purge of Ir(MeCp)(chd). Its barrier on the bare face is 0.62 eV. Made ten times faster both ways, it raises the growth a few cycles later from 0.0001 to 0.001, the most of 28 tried that pile up no residue. Over the last 20 of 200 more cycles the mean growth is 0.00042 with that haste, and 3.5e-05 without."}}, "optB88-vdW": {"outcomes": {"50 to 650 °C": "no growth of Ir, with solid C favoured"}, "°C": [100, 150, 200, 250, 300, 350, 400], "Ir in a cycle": [0, 0, 0, 0, 0, 0, 0], "Ir from the precursor alone, with no sink for its carbon": [0.018, 0, 0, 0, 0, 0, 0], "Ir from the precursor alone, if its residues can form solids, and its carbon graphite, with no barrier": [0.025, 0, 0, 0, 0, 0, 1.5], "C left in broken ligands by its first dose": [13, 16, 16, 17, 18, 19, 18], "at_400_°C_where_the_cycles_give_no_growth": {"left_on_each_nm2": {"CCHCHCHC*": 3.0, "CCHCHC*": 1.0}, "most_limiting_step": "Ir(MeCp)(chd)* → Ir(cyclo[CH2CHCHCHCHCH])(MeCp)* + H*, in the dose and purge of Ir(MeCp)(chd). Its barrier on the bare face is 0.49 eV. Made ten times faster both ways, it raises the growth a few cycles later from 0.0016 to 0.013, the most of 28 tried that pile up no residue. Over the last 20 of 200 more cycles the mean growth is 0.014 with that haste, and 0.0016 without."}}, "RPBE": {"outcomes": {"50 to 325 °C": "no growth of Ir", "350 to 650 °C": "no growth of Ir, with solid C favoured"}, "°C": [100, 150, 200, 250, 300, 350, 400], "Ir in a cycle": [0, 0, 0, 0, 0, 0, 0], "Ir from the precursor alone, with no sink for its carbon": [0, 0, 0, 0, 0, 0, 0], "Ir from the precursor alone, if its residues can form solids, and its carbon graphite, with no barrier": [0, 0, 0, 0, 0, 0, 0], "C left in broken ligands by its first dose": [0, 0, 0, 0, 0, 0, 0], "at_400_°C_where_the_cycles_give_no_growth": {"left_on_each_nm2": {"C*": 1.4}, "most_limiting_step": "The face is still slowly filling with C, of which the doses remove less than they bring."}}, "rev-vdW-DF2, if every adsorbate crowds every other": {"50 to 650 °C": "no growth of Ir, with solid C favoured"}}, "one_simulated_cycle": {"about": "Cycle 100 of rev-vdW-DF2's simulation at 400 °C, on each nm². Only the largest amounts are given.", "doses": [{"dose": "Ir(MeCp)(chd)", "gases_given_off_less_taken_up": {}, "left_after_its_purge": {"CCHCHCHC*": 2.5, "CCHCHC*": 1.5}}, {"dose": "CH3CH2OH", "gases_given_off_less_taken_up": {}, "left_after_its_purge": {"CCHCHCHC*": 2.5, "CCHCHC*": 1.5}}]}, "simulated_window_up_to_400_°C": {"rev-vdW-DF2": "none", "r²SCAN+rVV10": "none", "optB88-vdW": "none", "RPBE": "none", "agreement": "No functional has one.", "rev-vdW-DF2, if every adsorbate crowds every other": "none"}}